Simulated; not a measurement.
{"formula": "Ba2Sr4Sb3O2", "space_group": "I4/mmm", "property": "Mössbauer parameters", "of": {"nucleus": "121Sb"}, "method": {"name": "r²SCAN+rVV10", "program": "dft", "known_error": "In our tests its isomer shifts missed 16 measured ones by 0.5 mm/s on average, and its quadrupole couplings missed 83 measured ones of various elements, three of them Sb's, by 10% in the median."}, "notes": ["The parameters are for atoms at rest. Velocities are for the γ ray of 37.13 keV. The coupling is eQVzz, for the ground level's tabulated quadrupole moment Q of −543 mb (Stone, IAEA, INDC(NDS)-0833, 2021). A site's number counts its element's sites in the structure's order.", "The isomer shift is against InSb, from the density at the nucleus by a straight line that is fitted to the measured shifts of 16 sites. In our tests that line put InSb itself at +0.47 mm/s, and not at zero. How well it ranks similar crystals hasn't been tested.", "Spin–orbit coupling is left out, which can move the gradients at and beside Sb. In our tests it moved some heavy elements' by next to nothing, and Bi's in Bi₂Se₃ by over half."], "structure": {"cell": {"a": 5.059, "c": 27.019}, "sites": [["Ba", "4e", 0, 0, 0.3073], ["Sr", "8g", 0, 0.5, 0.0817], ["Sb", "2a", 0, 0, 0], ["Sb", "4e", 0, 0, 0.1707], ["O", "4e", 0, 0, 0.4015]], "relaxed_in": "r²SCAN+rVV10", "starting_structure": "a calculated one from the Alexandria database"}, "values": {"sites": {"Sb1": {"isomer_shift_mm_per_s": 1.38, "quadrupole_coupling_mm_per_s": -3.73, "Vzz_1e21_V_per_m2": 8.51, "asymmetry": 0, "Vzz_axis": "along c"}, "Sb2": {"isomer_shift_mm_per_s": 0.96, "quadrupole_coupling_mm_per_s": -0.56, "Vzz_1e21_V_per_m2": 1.29, "asymmetry": 0, "Vzz_axis": "along c (towards a neighbouring Ba)"}}, "mean_isomer_shift_mm_per_s": 1.1}, "ground_state": {"method": "r²SCAN+rVV10", "program": "dft", "energy_above_hull_meV_per_atom": 90, "magnetic_order": "none"}, "notes_on_the_results": {"notes": ["By Löwdin's projections, Sb1's valence shell holds 1.44 s and 3.95 p electrons, of which the p orbital along the axis of Vzz holds 1.24 electrons, and the two across it 1.35 each on average; Sb2's valence shell holds 1.51 s and 3.88 p electrons, of which the p orbital along the axis of Vzz holds 1.30 electrons, and the two across it 1.29 each on average. These counts move charge from anions to cations, so they compare only between sites with like neighbours, and to about 0.03 electron. In our tests an imbalance of under 0.2 electron followed the gradient poorly. In a few test crystals an s electron was worth about −19 mm/s of shift, and a p electron +1."]}, "run_times": {"this_property": ["r²SCAN+rVV10 single point with electric field gradients (11 atoms, 675 k-points): 11 s on 16 vCPUs (AMD EPYC).", "r²SCAN+rVV10 single point with electric field gradients (11 atoms, 256 k-points): 31 s on 4 vCPUs (AMD EPYC).", "r²SCAN+rVV10 single point (11 atoms, 256 k-points): 31 s on 4 vCPUs (AMD EPYC).", "Together these used 7.1 vCPU-minutes."]}}